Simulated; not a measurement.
{"formula": "GaMo4Se4S4", "space_group": "F-43m", "property": "band gap", "method": {"name": "HSE06, without phonons or spin–orbit coupling", "program": "dft", "known_error": "We have no test on such magnets, and in our tests on 44 magnetic insulators of 3d metals HSE06 missed the measured gap by 0.7 eV on average."}, "notes": ["An atomic sphere holds only a third to three quarters of a 4d or 5d ion's spin.", "The remaining notes are on the crystal's structure and ground state.", "r²SCAN can choose the wrong magnetic order, or give one to a crystal that really has none."], "caution": "Some of these results are doubtful; see the notes after them.", "values": {"band_gap_eV": 0.99, "gap_type": "direct", "valence_top_at": "X", "conduction_bottom_at": "X", "least_direct_gap_eV": 0.99, "sizes_of_the_largest_moments_within_atomic_spheres_μB": {"Mo": 0.2}}, "structure": {"cell": {"a": 10.114}, "sites": [["Ga", "4a", 0, 0, 0], ["Mo", "16e", 0.4019, 0.4019, 0.4019], ["Se", "16e", 0.1359, 0.1359, 0.1359], ["S", "16e", 0.6297, 0.6297, 0.6297]], "relaxed_in": "r²SCAN", "starting_structure": "a calculated one from the Materials Project"}, "ground_state": {"method": "r²SCAN", "program": "dft", "energy_above_hull_meV_per_atom": 0, "band_gap_eV": 0.36, "magnetic_order": "ferromagnetic", "kind_of_order_is_decided_in_this_method": false}, "notes_on_the_results": {"notes": ["Both edges belong to the minority spin.", "HSE06 can hold up moments and open a false gap in a compound of a 4d or 5d metal that is really a metal, as many ruthenates and molybdates are.", "The remaining notes are on the crystal's structure and ground state.", "The magnetic order is undecided, since the lowest states are too close to rank with confidence.", "A distortion to a lower symmetry strains the crystal by up to 0.9% and shifts atoms by up to 0.04 Å, which is averaged out in the structure that is given."]}, "run_times": {"this_property": ["HSE06 single point with band energies, 2 runs (13 atoms, 3×3×3 k-mesh, bands at 8 k-points, spin-polarised): 72 to 92 s each on 16 vCPUs (AMD EPYC).", "PBEsol+U single point, 2 runs (13 atoms, 2×2×2 k-mesh, spin-polarised): 7 to 12 s each on 4 vCPUs (AMD EPYC).", "PBEsol+U search for the lowest filling of the orbitals (13 atoms, 2×2×2 k-mesh, spin-polarised, light settings): 3.1 min on 4 vCPUs (AMD EPYC).", "Together these used 57 vCPU-minutes."]}}